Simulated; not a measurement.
{"formula": "GeSe", "space_group": "Pmmn", "property": "dielectric response", "method": {"name": "r²SCAN perturbation theory, at 0 K", "program": "dft", "known_error": "In our tests against measurements, in r²SCAN, electronic permittivities were typically 5% off (81 crystals)."}, "caution": "Some of these results are doubtful; see the notes after them.", "values": {"static_permittivity": null, "electronic_permittivity": null, "ionic_permittivity": null, "refractive_index": null, "principal_refractive_indices": null, "birefringence": null, "reflectance_below_the_gap": null, "electronic_polarisability_Å3_per_formula_unit": null, "static_permittivity_tensor": null, "electronic_permittivity_tensor": null, "born_charges_e": null, "infrared_active_frequencies_cm-1": null, "permittivity_that_each_adds": null, "other_optical_frequencies_cm-1": null, "highest_polar_longitudinal_frequency_cm-1": null}, "structure": {"origin_choice": 2, "cell": {"a": 3.895, "b": 5.701, "c": 4.275}, "sites": [["Ge", "2a", 0.25, 0.25, 0.1815], ["Se", "2b", 0.25, 0.75, 0.2195]], "relaxed_in": "r²SCAN", "starting_structure": "a calculated one from the Alexandria database"}, "ground_state": {"method": "r²SCAN", "program": "dft", "energy_above_hull_meV_per_atom": 85, "magnetic_order": "none"}, "notes_on_the_results": {"notes": ["The numbers that follow are only as calculated, and are too unsure to count as results. In r²SCAN the least direct gap is only 0.27 eV, under our limit of 0.3 eV, below which the response to a field may not be converged.", "Electronic permittivity ε∞, with the ions held: 20.95 along a, 39.48 along b and 17.10 along c, with a mean of 25.84. Well below the gap and above the vibrations, the mean gives a refractive index of 5.084, and the birefringence is 2.148. Light that passes straight through the layers has indices of 4.577 and 6.283, which differ by 1.706. The least direct gap is only 0.27 eV in r²SCAN, whose gaps are usually too narrow, so the electronic permittivity and the figures that grow with it may be too large. In our tests r²SCAN's ε∞ was 7% above measurement in GaAs, but 29% in Cu₂O, whose band edge has d states.", "Born charges in e, as means over directions: Ge +4.47 (principal values +2.36, +4.52 and +6.54), Se −4.47 (principal values −6.54, −4.52 and −2.36).", "The static permittivity is too unsure to count as a result. A vibration at Γ is imaginary, at 100i cm⁻¹, so in r²SCAN the crystal would distort, unless zero-point motion or heat holds it. The ions' response holds only at a minimum. Moving the atoms along the vibration at 100i cm⁻¹ would lower the space group to Pmn2_1. From the electrons and the real vibrations alone, the static permittivity would be 72.9 along a, 39.5 along b and 21.6 along c, with a mean of 44.7. That leaves out a polar vibration that came out imaginary or at zero, so a real crystal's value may be far higher for a field along that vibration's dipole.", "Optical vibrations at Γ, without the longitudinal shift, in cm⁻¹: 100i*, 28, 66, 67, 104*, 111, 116, 171, 184*. Those marked * are infrared-active. The lowest optical vibration's kinetic energy is 52% Ge and 48% Se, and the highest one's 52% Ge and 48% Se. With the field that a long polar wave brings, the highest frequency in any direction is 207 cm⁻¹.", "The remaining notes are on the crystal's structure and ground state.", "Another structure of this formula, one from Alexandria in space group R-3m, lies 82 meV per atom below the crystal.", "Another structure of this formula, a measured one (COD 1528768) in space group Pnma, lies 49 meV per atom below the crystal.", "In r²SCAN, a gap as narrow as this crystal's is often half the real one, or less."]}, "run_times": {"this_property": ["r²SCAN DFPT Γ-point phonons, permittivity and Born charges with their ground state (4 atoms, 420 k-points, further k-points of its own for the field's response): 91 s on 16 vCPUs (Intel Xeon)."]}}